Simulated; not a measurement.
{"step": "NH3* + O* → NH2* + OH*", "face": "IrAl(110)", "about": "Part of a network of reactions for the thermal atomic layer deposition of IrAl on itself. The slab was cut from the crystal at rev-vdW-DF2's lattice (a = 3.006 Å), and is 6.5 Å thick, with its lowest 50% of atoms held and Al and Ir outermost. In rev-vdW-DF2 it had the lowest surface energy, by only 1 to 3%, of 8 endings of 5 low-index faces that aren't polar, each in its smallest cell, at chemical potentials midway between those of the film's equilibria with its two neighbouring solids. In rev-vdW-DF2's tests of this slab with Cl, CO and an adatom, a finer k-mesh than the energies' moved an energy of adsorption by up to 0.04 eV (2.2%), a wider cell (where the site was the same) by 0.02 eV (1.0%), and more held layers by 0.08 eV (4.1%), where the percentages are of those energies' mean size.", "method": "Plane-wave PAW DFT in our DFT code. rev-vdW-DF2 made the structures and vibrations, from starts that learned potentials proposed, and r²SCAN+rVV10, optB88-vdW and RPBE are single points on those structures. optB88-vdW is close kin to rev-vdW-DF2, so their agreement shows little, and RPBE has no dispersion, so it binds large fragments too weakly. A star marks what is adsorbed. Each fragment is alone in its cell on a clean face, where a film that grows is crowded and rough. Energies are electronic, with no zero-point energy unless they say so. The slab is Al32Ir32, with its lowest 32 atoms held, in a cell of 1.02 nm² by 22.5 Å, with a dipole correction. Its k-mesh is 2×2 shifted for structures and 3×3 for energies, which are extrapolated from a Gaussian smearing of 0.2 eV. Each energy had a search for lower electronic states. rev-vdW-DF2's also tested for a magnet, and the other methods have spin only where it found one. Wavenumbers are with the slab held still, so by the reduced mass the stretch of a bond to one of its atoms is too low, by up to about half where that atom is much the lighter. Reactants and products are each at their lowest found, and apart, from runs that aren't among those timed here. Atoms count as bonded within 1.22 times the sum of their covalent radii plus 0.1 Å, and hollows of different stacking aren't told apart.", "search": "The learned potential PET-MAD began 18 scans and 40 guesses with the bonds half made, and refined the lowest, which it also tried at 24 other places. Another learned potential climbed from 32 copies of the lowest tops. DFT tried 3 of the lowest paths, and a lower one may exist. Moves between sites and conformers are taken to be faster than the step. One calculator jumped between all these structures, which is the likely cause of any warning on its trajectory's energy.", "known_errors": ["Against 15 barriers of small molecules on Ru, Rh, Ir and NiAl, derived from measurements (three are those of functionals that match molecular beams, one of them RPBE), the mean absolute error was 0.41 eV (46% of the mean size) in rev-vdW-DF2, 0.50 (55%) in r²SCAN+rVV10, 0.35 (39%) in optB88-vdW and 0.16 (18%) in RPBE. On average rev-vdW-DF2 put the 7 from the gas 0.56 eV (77%) too low, the 5 splittings on the surface 0.29 eV (31%) too low and the 3 recombinations 0.28 eV (22%) too high. In rev-vdW-DF2, 29 differences between them of over 0.2 eV (0.87 on average) were 58% off, and 86% had the right sign. So rev-vdW-DF2 missed our pass mark (0.2 eV and 25%, with differences under 50% off and 85% right in sign). RPBE met it. Trends between faces are barely tested. No measured case had a halogen, a precursor or a large ligand, or was on Mo or a silicide.", "A random 162 steps were searched again on PET-MAD alone, about three times as hard and from another seed. In rev-vdW-DF2 its top was over 0.1 eV lower (about 14% of a typical barrier) in 24, and that much higher in 11. Only 10 of the lower ones were converged saddles that lead to the products, and those were at most 0.5 eV lower.", "As a test of the program alone, VASP made r²SCAN+rVV10 single points on the same structures for 1099 steps of smaller fragments without spin. Its barriers differed from our DFT code's by a mean 0.004 eV (0.6% of their mean size), and by at most 0.03."], "outcome": "The top is a saddle that was converged on DFT's forces, with a negative curvature along its mode. DFT relaxations from its two sides gave the structures before and after it. Those could stop at 0.05 eV/Å, so either may be a shelf and no true minimum.", "top_above_the_reactants_eV": {"rev-vdW-DF2": 0.9, "r²SCAN+rVV10": 0.96, "optB88-vdW": 0.88, "RPBE": 0.92, "range": "0.08 eV, 9% of their mean size (0.08 eV without RPBE)"}, "reaction_energy_eV": {"rev-vdW-DF2": 0.19, "r²SCAN+rVV10": 0.19, "optB88-vdW": 0.21, "RPBE": 0.31, "range": "0.12 eV, 53% of their mean size (0.02 eV without RPBE)", "signs": "agree"}, "rates": {"about": "By transition-state theory, at kT/h over the highest in free energy of the top and the two sides, with no tunnelling, diffusion or count of equivalent paths. Where two fragments meet, a constant is per site, and is to be multiplied by both coverages. The adsorbate's atoms vibrate harmonically on a rigid slab, with imaginary modes and those under 50 cm⁻¹ raised to that, which understates the entropy of what is loosely bound.", "°C": [200, 300, 400], "forward": {"rev-vdW-DF2_zero_point_change_to_the_top_eV": -0.08, "rev-vdW-DF2_prefactor_over_the_top_at_300_°C_per_s": "7.4e+11", "log10_rate_constant_per_s": {"rev-vdW-DF2": [3.1, 4.7, 5.7], "r²SCAN+rVV10": [2.5, 4.1, 5.3], "optB88-vdW": [3.4, 4.9, 5.9], "RPBE": [2.9, 4.5, 5.6], "range": [0.9, 0.8, 0.6], "range_without_RPBE": [0.9, 0.8, 0.6]}}, "backward": {"rev-vdW-DF2_zero_point_change_to_the_top_eV": -0.04, "rev-vdW-DF2_prefactor_over_the_top_at_300_°C_per_s": "5.5e+12", "log10_rate_constant_per_s": {"rev-vdW-DF2": [5.6, 6.9, 7.8], "r²SCAN+rVV10": [5.0, 6.3, 7.3], "optB88-vdW": [6.0, 7.2, 8.0], "RPBE": [6.7, 7.8, 8.5], "range": [1.7, 1.5, 1.2], "range_without_RPBE": [1.0, 0.9, 0.7]}}}, "in_rev-vdW-DF2": {"apart": {"NH3*": "N to 1 Ir", "O*": "O to 2 Al and 1 Ir", "NH2*": "N to 1 Al and 1 Ir", "OH*": "O to 2 Al and 1 Ir"}, "along_the_path": {"before": {"eV_against_the_top_on_the_structures_mesh": -0.54, "parting_N1–H4_Å": 1.03, "forming_H4–O5_Å": 2.1, "bonded": "N to 1 Al; O to 1 Al and 2 Ir"}, "top": {"eV_against_the_top_on_the_structures_mesh": 0.0, "parting_N1–H4_Å": 1.71, "forming_H4–O5_Å": 1.02, "bonded": "N to 1 Al; O to 1 Al and 1 Ir"}, "after": {"eV_against_the_top_on_the_structures_mesh": -0.43, "parting_N1–H4_Å": 2.71, "forming_H4–O5_Å": 0.97, "bonded": "N to 1 Al and 1 Ir; O to 1 Al and 1 Ir"}}, "at_the_top": {"bonds_to_the_slab_Å": {"N1–Al(s)": [1.89], "O5–Al(s)": [1.83], "O5–Ir(s)": [2.2]}, "own_bonds_Å": {"N1–H2": 1.02, "N1–H3": 1.02, "H4–O5": 1.02}, "bader_charge_e": -1.39, "bader_charges_e": {"N1": -1.37, "H2": 0.36, "H3": 0.35, "H4": 0.58, "O5": -1.31}, "work_function_eV": {"clean": 5.22, "with_it": 4.93}, "d_band_centre_of_the_bonded_atoms_when_clean_eV": -1.69, "largest_move_of_a_slab_atom_Å": 0.15, "wavenumbers_cm-1": "23 141 238 306 384 479 502 542 623 1037 1112 1492 2674 3372 3470", "structure_Å": "N1 0.00 0.00 1.94; H2 0.86 -0.38 2.35; H3 -0.80 -0.31 2.50; H4 0.25 1.69 1.87; O5 0.39 2.59 1.41; Al(s) -0.20 0.17 0.07; Al(s) 1.67 2.69 0.11; Ir(s) -1.07 2.81 -0.22"}}, "doubts": ["Some of these results are doubtful; see the notes after them."], "notes_on_the_results": {"doubts": ["On a rigid slab the saddle has no imaginary mode, so its lowest one is left out of the rates."]}, "run_times": ["a search for a fragment's poses with the learned potential PET-MAD (68 atoms): 61 s on 16 vCPUs (AMD EPYC).", "a search for a step's saddles with the learned potential PET-MAD (69 atoms): 561 s on 16 vCPUs (AMD EPYC).", "rev-vdW-DF2 search for a saddle and its ends in our DFT code, with the learned potential PET-MAD choosing the steps (69 atoms): 827 s on 16 vCPUs (Intel Xeon).", "rev-vdW-DF2 relaxation of a slab in our DFT code (64 atoms): 18 s on 16 vCPUs (AMD EPYC).", "rev-vdW-DF2 single point on a slab in our DFT code, with a search for lower electronic states, 3 runs (64 to 69 atoms): 18 to 201 s each on 16 vCPUs (AMD EPYC).", "r²SCAN+rVV10 single point on a slab in our DFT code, with a search for lower electronic states, 2 runs (64 to 69 atoms): 67 to 75 s each on 16 vCPUs (AMD EPYC).", "optB88-vdW single point on a slab in our DFT code, with a search for lower electronic states, 2 runs (64 to 69 atoms): 24 to 30 s each on 16 vCPUs (AMD EPYC).", "RPBE single point on a slab in our DFT code, with a search for lower electronic states, 2 runs (64 to 69 atoms): 18 to 20 s each on 16 vCPUs (AMD EPYC).", "searches for saddles and their ends with a learned potential, and not DFT (69 atoms): 19 s on one shared H100.", "rev-vdW-DF2 force constants of an adsorbate by finite differences in our DFT code (69 atoms): 349 s on 16 vCPUs (AMD EPYC)."]}